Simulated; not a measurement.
{"formula": "CsLiTl2Br8", "space_group": "R32", "property": "band gap", "method": {"name": "HSE06, without phonons or spin–orbit coupling, but for the values that name the coupling", "program": "dft", "known_error": "In our tests on 150 semiconductors to which it gave 1 to 4 eV, HSE06 missed the measured gap by 0.3 eV on average, and was up to about 1 eV too narrow in ionic ones."}, "notes": ["HSE06's band edges were sought on its k-mesh, at points where the ground state's bands lie at or near their edges, and where its own levels pointed to a narrower gap. So a place that symmetry doesn't fix is usually taken from those bands, and is only rough.", "The change that spin–orbit coupling makes to the gap is from HSE06 made self-consistent with it.", "In our tests on 16 gaps under 4 eV, HSE06 with the coupling was 0.2 eV narrower than measured on average, and it can be 1 eV narrower in an ionic crystal.", "Coordinates of k are in the reciprocal axes of the conventional cell."], "values": {"band_gap_eV": 2.76, "gap_type": "indirect", "valence_top_at": "near k = (0, 0, 1.2)", "conduction_bottom_at": "Γ", "least_direct_gap_eV": 2.82, "least_direct_gap_at": "near k = (0, 0, 0.25)", "band_gap_with_spin_orbit_eV": 2.61, "least_direct_gap_with_spin_orbit_eV": 2.68}, "structure": {"cell": {"a": 6.784, "c": 30.629}, "sites": [["Cs", "3a", 0, 0, 0], ["Li", "3b", 0, 0, 0.5], ["Tl", "6c", 0, 0, 0.2499], ["Br", "6c", 0, 0, 0.3346], ["Br", "18f", -0.0025, 0.3671, 0.2268]], "relaxed_in": "r²SCAN+rVV10", "starting_structure": "a calculated one from the Alexandria database"}, "ground_state": {"method": "r²SCAN+rVV10", "program": "dft", "energy_above_hull_meV_per_atom": 42, "band_gap_eV": 2.03, "band_gap_with_spin_orbit_eV": 1.91, "magnetic_order": "none"}, "notes_on_the_results": {"notes": ["At their nearest, the two edges' k-points lie 0.25 Å⁻¹ apart."]}, "run_times": {"this_property": ["HSE06 single point with band energies, 2 runs (12 atoms): 22 s (16 k-points, bands at 2 k-points) and 58 s (25 k-points, bands at 6 k-points) on 16 vCPUs (Intel Xeon).", "HSE06+SOC single point with band energies (12 atoms, 16 k-points, bands at 2 k-points): 2.8 min on 16 vCPUs (Intel Xeon).", "Together these used 66 vCPU-minutes."]}}